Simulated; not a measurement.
{"formula": "HoPtSb", "space_group": "F-43m", "property": "Pockels effect", "method": {"name": "r²SCAN perturbation theory for χ⁽²⁾, the Raman tensors, the Born charges and the vibrations at Γ, in a clamped cell at 0 K and at low optical frequency", "program": "Our DFT code, with our own scripts for combining those by Veithen, Gonze and Ghosez's formula", "known_error": "The error of these figures isn't known, since our tests against measurement counted no such run."}, "notes": ["A direction in square brackets is a lattice vector's.", "If spin–orbit coupling, which this response leaves out, makes the real gap narrower than r²SCAN's is without it, the electrons' response is probably larger, and if it closes or inverts the gap these values don't hold.", "The remaining notes are on the crystal's structure and ground state.", "Ho is calculated as trivalent, with its 4f electrons held in the core, so their moment and levels are left out. Its PAW file is pslibrary's, regenerated with an added f projector that was set by agreement with VASP.", "The ground state's band edges weren't searched for again with spin–orbit coupling, so its gap with that may be too wide. The ground state's two gaps alone don't show whether spin–orbit coupling has inverted the bands.", "With spin–orbit coupling a gap in r²SCAN is usually too narrow, unless the bands are inverted, so it needn't be nearer the real one than the gap without.", "The ground state's values with spin–orbit coupling are our DFT code's without it, plus the changes that VASP finds in r²SCAN, since our DFT code can't add it with our PAW files that hold 4f electrons in the core."], "caution": "Some of these results are doubtful; see the notes after them.", "structure": {"cell": {"a": 6.548}, "sites": [["Ho", "4a", 0, 0, 0], ["Pt", "4c", 0.25, 0.25, 0.25], ["Sb", "4b", 0.5, 0.5, 0.5]], "relaxed_in": "r²SCAN", "starting_structure": "a calculated one from the Materials Project"}, "values": {"largest_r_pm_per_V": null, "largest_n3r_pm_per_V": null, "largest_n3r_over_the_permittivity_along_the_field_pm_per_V": null}, "ground_state": {"method": "r²SCAN", "program": "our DFT code", "energy_above_hull_meV_per_atom": 0, "magnetic_order_without_4f_moments": "none"}, "notes_on_the_results": {"notes": ["This run failed a check, so its figures are only in these notes, as calculated, and aren't given as values. In r²SCAN the least direct gap is only 0.39 eV, under our limit of 0.7 eV, below which a response of third order depends strongly on the gap, and may not be converged.", "The electrons' response keeps r²SCAN's own gap, which is about 0.4 eV on its k-mesh, though a mesh can miss the band edges. The cell is clamped, as above its acoustic resonances, so the part that a piezoelectric strain adds is left out.", "r in pm/V, with its electrons' and its ions' parts in brackets, and x, y and z along a, b and c: r₄₁ = +17.1 (+18.1, −1.00), and symmetry gives the rest.", "The largest coefficient for any polarisation of the light and direction of the field is 19.8 pm/V, for light polarised along [111] and a field along [111]. The clamped permittivity along that field is 19.6.", "Of that coefficient, taken as positive, the electrons give +20.9 pm/V and the ions −1.16. The ions' largest parts come from the vibrations at 128 cm⁻¹ (−1.72 pm/V, with its kinetic energy 56% on Pt, 33% on Sb and 10% on Ho) and 151 cm⁻¹ (+0.57 pm/V, with 55% on Ho and 42% on Sb).", "The electrons' refractive index n at low frequency is 4.253. A field E changes the refractive index n by −n³rE/2.", "The product n³r reaches 1521 pm/V, for about the same light and field as r.", "The ratio of n³r to the clamped permittivity along the field reaches 77.8 pm/V, for about the same light and field as r.", "The remaining notes are on the crystal's structure and ground state.", "Without spin–orbit coupling, a narrow gap in r²SCAN of a compound of Sb, Te, Hg or Tl can be too wide as well as too narrow."]}, "run_times": {"this_property": ["Our DFT code, r²SCAN DFPT Raman tensors and χ⁽²⁾ with their ground state (3 atoms, 5×5×5 k-mesh, 8×8×8 non-uniform k-mesh for the field's response in a reduced basis): 94 s on 16 vCPUs (AMD EPYC).", "Our DFT code, r²SCAN DFPT Γ-point phonons, permittivity and Born charges with their ground state (3 atoms, 8×8×8 k-mesh, 10×10×10 non-uniform k-mesh for the field's response in a reduced basis): 2.6 min on 4 vCPUs (AMD EPYC).", "Together these used 35 vCPU-minutes."]}}